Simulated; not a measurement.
{"formula": "Rb2LiSbF6", "space_group": "Fm-3m", "property": "relaxed structure and formation energy", "method": {"name": "r²SCAN", "program": "dft", "known_error": "On oxides and halides in our tests, it missed measured formation enthalpies by 0.07 eV per atom and volumes by 1% on average. Its competing phases and elements may have used any of our builds. Put on one zero, their energies agreed within 0.13 meV per atom in nine of ten, but about one magnetic run in fifty ended in another state."}, "notes": ["A learned potential took the relaxation's first steps, and DFT finished it. No distortion of lower symmetry was looked for, except any that an order of spins or orbitals brings, so the crystal may be unstable against one.", "The values with spin–orbit coupling rest on a further run, with no atom moved. All the others leave it out.", "The hull is built from a list of measured and predicted phases of these elements, in the same method. Most of those were relaxed by a learned potential and then loosely by DFT, which in a few left the potential's cell as it was.", "The formation energy is relative to bcc Rb, bcc Li, rhombohedral Sb and F₂ molecules.", "Our list of phases has no other structure of this formula, so none was compared.", "The relaxed crystal is itself among the listed phases, one from the Materials Project.", "The gap of a halide in r²SCAN is typically 25 to 35% too narrow, by our tests.", "With spin–orbit coupling a gap in r²SCAN is usually too narrow, so it needn't be nearer the real one than the gap without."], "values": {"formation_energy_eV_per_atom": -2.797, "energy_above_hull_meV_per_atom": 100, "cohesive_energy_eV_per_atom": 3.89, "band_gap_eV": 4.6, "gap_is_direct": false, "least_direct_gap_eV": 4.93, "density_g_per_cm3": 4.36, "volume_Å3_per_atom": 15.77, "magnetic_order": "none", "formation_energy_with_spin_orbit_eV_per_atom": -2.792, "band_gap_with_spin_orbit_eV": 4.22, "least_direct_gap_with_spin_orbit_eV": 4.75, "dimensions_of_bonding": 3, "is_polar": false, "nearest_neighbours_Å": {"Li–F": 2.09, "Sb–F": 2.2, "Rb–F": 3.03}, "neighbours": {"Rb": "12 F at 3.03 Å [RbF₁₂ cuboctahedron]", "Li": "6 F at 2.09 Å [LiF₆ octahedron]", "Sb": "6 F at 2.20 Å [SbF₆ octahedron]", "F": "1 Li at 2.09 Å, 1 Sb at 2.20 Å and 4 Rb at 3.03 Å"}, "shortest_distances_of_other_pairs_Å": {"Rb–Li": 3.71, "Rb–Sb": 3.71}, "lowest_mixture_of_other_formulas": [{"formula": "Rb2SbF5", "space_group": "Cmcm", "share_of_atoms": 0.8, "formation_energy_eV_per_atom": -2.829, "structure_is_by_analogy": true}, {"formula": "LiF", "space_group": "Fm-3m", "share_of_atoms": 0.2, "formation_energy_eV_per_atom": -3.171, "structure_is_from": "the Materials Project"}], "energy_above_that_mixture_meV_per_atom": 100}, "structure": {"cell": {"a": 8.576}, "sites": [["Rb", "8c", 0.25, 0.25, 0.25], ["Li", "4a", 0, 0, 0], ["Sb", "4b", 0.5, 0.5, 0.5], ["F", "24e", 0.2435, 0, 0]], "relaxed_in": "r²SCAN", "before_relaxation": {"source": "a calculated one from the Open Quantum Materials Database", "space_group": "Fm-3m", "cell": {"a": 8.403}, "sites": [["Rb", "8c", 0.25, 0.25, 0.25], ["Li", "4a", 0, 0, 0], ["Sb", "4b", 0.5, 0.5, 0.5], ["F", "24e", 0.2403, 0, 0]]}}, "notes_on_the_results": {"notes": ["Through its 6 F, Li shares corners with 6 Sb. Through its 6 F, Sb shares corners with 6 Li. That count leaves out Rb.", "No moments survive from a start with parallel spins.", "The band gap is indirect, from X to a point near k = (0.19, 0.19, 0.19). The least direct gap lies at L. Here k is in the reciprocal axes of the conventional cell."]}, "run_times": {"relaxation_and_ground_state": ["The learned potential PET-MAD, first guess at the structure, which DFT may not use (10 atoms): 13 s on 4 vCPUs (Intel Xeon).", "r²SCAN single point, 3 runs (10 atoms): from 5 s (6×6×6 k-mesh) to 7 s (4×4×4 k-mesh, spin-polarised) on 4 vCPUs (Intel Xeon), summing to 17 s.", "r²SCAN relaxation (10 atoms, 4×4×4 k-mesh, 6 steps): 7 s on 4 vCPUs (Intel Xeon).", "r²SCAN single point with band energies, 2 runs (10 atoms, 4×4×4 k-mesh): 8 s (bands at 33 k-points) and 8 s (bands at 27 k-points) on 4 vCPUs (Intel Xeon).", "r²SCAN+SOC single point with band energies (10 atoms, 4×4×4 k-mesh, bands at 10 k-points): 13 s on 4 vCPUs (Intel Xeon).", "r²SCAN+SOC single point with band energies (10 atoms, 4×4×4 k-mesh, with a search for the band edges over many further k-points): 7 s on 16 vCPUs (Intel Xeon).", "Together these used 6.3 vCPU-minutes."]}}